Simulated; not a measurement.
{"formula": "MgIr8", "space_group": "I4/mmm", "property": "Mössbauer parameters", "of": {"nucleus": "193Ir"}, "method": {"name": "r²SCAN", "program": "dft", "known_error": "These runs use's own PAW data, which differ from the ground state's."}, "notes": ["Spin–orbit coupling is left out, which can move the gradients at and beside Ir. In our tests it moved some heavy elements' by next to nothing, and Bi's in Bi₂Se₃ by over half.", "Where the asymmetry is near 1, the signs and Vzz's axis say little."], "structure": {"cell": {"a": 8.186, "c": 3.861}, "sites": [["Mg", "2a", 0, 0, 0], ["Ir", "8h", 0.3277, 0.3277, 0], ["Ir", "8i", 0.3319, 0, 0]], "relaxed_in": "r²SCAN", "starting_structure": "a calculated one from the Open Quantum Materials Database"}, "values": {"sites": {"Ir1": {"isomer_shift_mm_per_s": 0.21, "quadrupole_splitting_mm_per_s": -0.98, "Vzz_1e21_V_per_m2": -6.09, "asymmetry": 0.53, "Vzz_axis": "at right angles to c"}, "Ir2": {"isomer_shift_mm_per_s": 0.11, "quadrupole_splitting_mm_per_s": 0.73, "Vzz_1e21_V_per_m2": 4.09, "asymmetry": 0.99}}, "mean_isomer_shift_mm_per_s": 0.16}, "ground_state": {"method": "r²SCAN", "program": "dft", "energy_above_hull_meV_per_atom": 98, "magnetic_order": "none"}, "notes_on_the_results": {"notes": ["The parameters are for atoms at rest. Velocities are for the γ ray of 73 keV. The splitting has the sign of eQVzz, for the ground level's tabulated quadrupole moment Q of +751 mb (Stone, IAEA, INDC(NDS)-0833, 2021). A site's number counts its element's sites in the structure's order.", "At Ir2 the asymmetry is so near 1 that the quadrupole splitting and Vzz have no sign.", "By Löwdin's projections in the DFT code, Ir1's d orbitals hold 7.93 electrons, and dxy + dx²−y² − (dxz + dyz)/2 − dz² is +0.05, with z along the axis of Vzz; Ir2's d orbitals hold 7.93 electrons, and dxy + dx²−y² − (dxz + dyz)/2 − dz² is +0.01, with z along the axis of Vzz. These counts move charge from anions to cations, so they compare only between sites with like neighbours, and to about 0.03 electron. A positive imbalance makes Vzz more positive, but uneven p orbitals, which aren't counted, often outweigh it.", "The isomer shift is against Ir metal, from the density at the nucleus by a straight line that is fitted to the measured shifts of 7 sites. So few sites make the known error itself unsure, and five of them are complex ions, which we calculated in salts of our own choice."]}, "run_times": {"this_property": ["r²SCAN single point with electric field gradients (9 atoms, 3,000 k-points): 1.9 min on 4 vCPUs (Intel Xeon).", "r²SCAN single point with electric field gradients on a coarser k-mesh as a check (9 atoms, 1,536 k-points): 50 s on 4 vCPUs (Intel Xeon).", "r²SCAN single point (9 atoms, 648 k-points): 39 s on 4 vCPUs (Intel Xeon).", "Together these used 13 vCPU-minutes."]}}